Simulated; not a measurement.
{"material": "amorphous Ti₀.₈B₀.₂O₁.₆₃N₀.₁₈ on monolayer WS₂", "family": "amorphous insulators on monolayer channels", "design": {"channel": "WS2", "host": "Ti", "guest": "B", "share": 0.2, "nitrogen": 0.1}, "what": "one periodic stack of amorphous Ti₀.₈B₀.₂O₁.₆₃N₀.₁₈ and monolayer WS₂, with two interfaces", "formula": "Ti36W12B9H8N9O76S24", "method": "A stack is periodic, with one perfect trigonal prismatic sheet of 12 formula units between the two faces of a film of the insulator. The film was melted and quenched alone by the learned potential PET-MAD, with every mass set to 25 u, and four hydrogens on each face, which extra anions balance (two H₂O in an oxide). Restraints kept it within 21 Å, the anions apart, and each hydrogen on an anion near its face. That potential, with D3's dispersion, laid the sheet on the film and set the stack's height. Then r²SCAN+rVV10 relaxed its atoms for up to about eight steps at Γ, and r²SCAN at one other k-point lined up the sheet and the film's middle by the potentials at their atoms. The insulator's edges are medians over 6 cells of the glass alone, which PET-MAD quenched and r²SCAN relaxed. They are from PBE0 with 1/ε∞ of exact exchange, in one snapshot of PET-MAD's zero-point and 300 K vibrations. The sheet is cut from the 2H crystal, as r²SCAN+rVV10 relaxes that. Its edges are the free sheet's in HSE06, each moved as spin–orbit coupling moves r²SCAN's. The code is our DFT code, but for the crystal, the spin–orbit shifts and the glass's ε∞, which are VASP's.", "check_against_measurements": {"summary": "This method failed its check, against 20 barriers for holes by photoemission on MoS₂ and WS₂ of one or more layers. A change of insulator was 1.31 eV off (root mean square), where 0.5 was allowed and predicting no change gives 1.28. The values were 1.0 eV off, and the worst, one each of TiO₂ and ZnO, 2.5 eV. Three changes of channel on silica were 0.95 eV off, against 0.57. Six conduction edges by internal photoemission were from 0.4 eV too low to 1.4 eV too high. These figures are from before hydrogen was tethered to the anions in the melt. The channel's gap, which the barrier for electrons subtracts, is unchecked, as are the density, the permittivity and the bonds.", "properties": {}}, "caveats": ["The barriers rest on the dipoles of the film's faces, which the potential and the assumed amount of hydrogen set, and the standard errors leave that out. The potential feels no long-range field, and nothing keeps a film unpolarised. So a stack's barriers are for the film's middle, between faces whose own can differ by 2 eV. An insulator that is grown on a sheet may meet it quite differently, and its screening of the sheet's gap isn't included.", "A stack has a gap if r²SCAN gives it over 0.3 eV at its one k-point. The others are averaged in, and the mean is unsound if they are the majority.", "By our own rule, a cell is partly crystallised if its cations' strongest Bragg peak is over half a perfect crystal's. Glassy ones have 0.15 to 0.4 of it, and some lie between.", "The hybrid's gaps of these glasses can miss those of real films by about 2 eV either way. Silica's is 9.9 eV against a measured 8.9 (Afanas'ev and Stesmans, 2000).", "The quick quench leaves defects in some films, such as molecules of water, or silicon with under four anions."], "this_stack": {"electron_barrier_ev": -0.19, "hole_barrier_ev": 2.322, "r2scan_gap_at_one_k_point_ev": 1.182}, "mean_of_all_stacks": {"electron_barrier_ev": 0.033, "hole_barrier_ev": 2.101, "percent_with_a_gap": 100.0}, "partly_crystallised": false, "strongest_bragg_peak_of_the_cations": 0.198, "closest_pair_across_without_hydrogen": {"atoms": "S–O", "angstrom": 2.8}, "hydrogens_on_no_anion": 0, "oxygens_with_two_or_more_hydrogens": 1, "quench_ps": 15.0, "structure_from_learned_potential": {"lattice_angstrom": [[10.97, 0.0, 0.0], [-5.485, 9.5, 0.0], [0.0, 0.0, 25.293]], "sites_fractional": [["W", 0.1516, 0.6565, 0.0598], ["S", 0.8173, 0.3241, 0.9986], ["S", 0.8177, 0.3223, 0.1215], ["W", 0.318, 0.9904, 0.059], ["S", 0.9838, 0.6542, 0.999], ["S", 0.9851, 0.6574, 0.1218], ["W", 0.1514, 0.1564, 0.0591], ["S", 0.8192, 0.823, 0.997], ["S", 0.8175, 0.8232, 0.1203], ["W", 0.3181, 0.4901, 0.0591], ["S", 0.985, 0.1571, 0.9972], ["S", 0.984, 0.1561, 0.1205], ["W", 0.4844, 0.8231, 0.0584], ["S", 0.1503, 0.4899, 0.9976], ["S", 0.1512, 0.4896, 0.1211], ["W", 0.4845, 0.3234, 0.0594], ["S", 0.1507, 0.9893, 0.9974], ["S", 0.1511, 0.9903, 0.1209], ["W", 0.651, 0.6568, 0.0589], ["S", 0.3179, 0.323, 0.9974], ["S", 0.3174, 0.3234, 0.1209], ["W", 0.8179, 0.9894, 0.0586], ["S", 0.4844, 0.6561, 0.9968], ["S", 0.4849, 0.6576, 0.1206], ["W", 0.6507, 0.1564, 0.0593], ["S", 0.3164, 0.8227, 0.9971], ["S", 0.3191, 0.8244, 0.1208], ["W", 0.8176, 0.4896, 0.0604], ["S", 0.4852, 0.1573, 0.9972], ["S", 0.4845, 0.1568, 0.1211], ["W", 0.9848, 0.8229, 0.0594], ["S", 0.6522, 0.49, 0.9981], ["S", 0.651, 0.4914, 0.1209], ["W", 0.9844, 0.3232, 0.0593], ["S", 0.6521, 0.991, 0.9967], ["S", 0.6508, 0.9892, 0.12], ["O", 0.9783, 0.6176, 0.6419], ["Ti", 0.6366, 0.3778, 0.8323], ["O", 0.188, 0.9417, 0.7046], ["O", 0.8167, 0.549, 0.3591], ["B", 0.2985, 0.7316, 0.4578], ["O", 0.9792, 0.0849, 0.5007], ["Ti", 0.9098, 0.2222, 0.8334], ["Ti", 0.518, 0.5593, 0.4106], ["N", 0.5996, 0.3835, 0.2454], ["O", 0.5576, 0.471, 0.7999], ["O", 0.725, 0.2574, 0.3876], ["O", 0.4605, 0.0527, 0.5211], ["O", 0.0294, 0.1616, 0.7958], ["O", 0.7026, 0.2716, 0.5914], ["Ti", 0.8518, 0.2345, 0.4378], ["Ti", 0.9047, 0.4214, 0.6266], ["B", 0.6423, 0.8749, 0.6204], ["O", 0.7222, 0.617, 0.6291], ["Ti", 0.4164, 0.0084, 0.8355], ["N", 0.7912, 0.3762, 0.4769], ["O", 0.7176, 0.8589, 0.5078], ["O", 0.8843, 0.0445, 0.8663], ["O", 0.9416, 0.4769, 0.5575], ["O", 0.5817, 0.5767, 0.3269], ["O", 0.5374, 0.9355, 0.8394], ["Ti", 0.1456, 0.0962, 0.5195], ["B", 0.6057, 0.5348, 0.752], ["O", 0.2429, 0.8008, 0.432], ["O", 0.9179, 0.8645, 0.4378], ["O", 0.527, 0.2095, 0.3066], ["Ti", 0.7795, 0.6684, 0.3189], ["O", 0.0764, 0.6862, 0.77], ["Ti", 0.3966, 0.8992, 0.578], ["N", 0.7303, 0.1125, 0.4996], ["Ti", 0.8298, 0.0547, 0.5425], ["O", 0.7505, 0.4078, 0.6756], ["Ti", 0.3728, 0.9959, 0.6895], ["O", 0.7934, 0.0363, 0.4113], ["O", 0.8974, 0.3214, 0.8869], ["Ti", 0.2954, 0.2292, 0.393], ["Ti", 0.4182, 0.3768, 0.5322], ["O", 0.9102, 0.7282, 0.5377], ["O", 0.9794, 0.7465, 0.896], ["O", 0.7398, 0.3662, 0.781], ["O", 0.5884, 0.9417, 0.5922], ["Ti", 0.6141, 0.9046, 0.4537], ["Ti", 0.5365, 0.5757, 0.6313], ["O", 0.3682, 0.9705, 0.7671], ["B", 0.6039, 0.2621, 0.2598], ["O", 0.9927, 0.3577, 0.4905], ["Ti", 0.8027, 0.7515, 0.4872], ["O", 0.7458, 0.0314, 0.2366], ["O", 0.5031, 0.3737, 0.6103], ["O", 0.2596, 0.2553, 0.4724], ["O", 0.1194, 0.093, 0.3872], ["O", 0.2575, 0.6209, 0.8387], ["O", 0.2542, 0.2345, 0.5706], ["Ti", 0.1484, 0.8731, 0.7726], ["O", 0.6916, 0.8717, 0.7963], ["O", 0.5099, 0.5804, 0.5604], ["O", 0.32, 0.2686, 0.3171], ["O", 0.9682, 0.1425, 0.3208], ["N", 0.7489, 0.1168, 0.7904], ["O", 0.7592, 0.4729, 0.8858], ["O", 0.3871, 0.1087, 0.4011], ["N", 0.693, 0.5899, 0.4462], ["O", 0.9021, 0.2837, 0.6889], ["O", 0.225, 0.4312, 0.537], ["O", 0.3342, 0.6927, 0.5829], ["Ti", 0.7493, 0.244, 0.7333], ["Ti", 0.1819, 0.3982, 0.4527], ["O", 0.5063, 0.1947, 0.8499], ["O", 0.522, 0.9867, 0.4165], ["O", 0.2309, 0.3441, 0.7452], ["Ti", 0.5608, 0.1156, 0.3643], ["O", 0.1252, 0.2016, 0.6644], ["Ti", 0.9246, 0.9863, 0.387], ["Ti", 0.5006, 0.3792, 0.3111], ["Ti", 0.8883, 0.9697, 0.7886], ["O", 0.5299, 0.3732, 0.3884], ["Ti", 0.7172, 0.4484, 0.4177], ["O", 0.5674, 0.7467, 0.414], ["B", 0.9154, 0.4148, 0.5094], ["N", 0.2434, 0.5853, 0.4575], ["N", 0.4248, 0.8121, 0.4935], ["O", 0.5152, 0.4987, 0.7095], ["O", 0.1994, 0.8328, 0.573], ["Ti", 0.3499, 0.9811, 0.4568], ["Ti", 0.0288, 0.7897, 0.5931], ["O", 0.3525, 0.837, 0.6593], ["O", 0.4286, 0.0746, 0.619], ["O", 0.6712, 0.1958, 0.2384], ["O", 0.1016, 0.4674, 0.6325], ["Ti", 0.6385, 0.2233, 0.5241], ["Ti", 0.3295, 0.3316, 0.6923], ["Ti", 0.5547, 0.2612, 0.6434], ["O", 0.9441, 0.8242, 0.6632], ["Ti", 0.1488, 0.3323, 0.5987], ["N", 0.2208, 0.9123, 0.8534], ["Ti", 0.1489, 0.5676, 0.7806], ["O", 0.4344, 0.5114, 0.4765], ["O", 0.7889, 0.935, 0.6135], ["Ti", 0.9642, 0.9926, 0.6477], ["Ti", 0.3757, 0.6254, 0.5206], ["Ti", 0.2794, 0.6158, 0.652], ["O", 0.9119, 0.0325, 0.7159], ["O", 0.5883, 0.1317, 0.7004], ["O", 0.7461, 0.6262, 0.7435], ["O", 0.989, 0.8844, 0.788], ["O", 0.3121, 0.4136, 0.3936], ["O", 0.2019, 0.9906, 0.486], ["O", 0.0258, 0.2986, 0.4048], ["O", 0.8486, 0.8487, 0.3374], ["O", 0.5654, 0.7545, 0.6489], ["B", 0.098, 0.8289, 0.8785], ["Ti", 0.0394, 0.2396, 0.728], ["B", 0.6528, 0.9695, 0.8082], ["O", 0.8359, 0.6856, 0.2512], ["O", 0.0114, 0.3735, 0.7814], ["O", 0.6149, 0.033, 0.311], ["B", 0.8458, 0.0017, 0.2353], ["O", 0.4092, 0.2152, 0.6963], ["O", 0.5299, 0.3177, 0.508], ["Ti", 0.8261, 0.6183, 0.6804], ["O", 0.0575, 0.9811, 0.5864], ["N", 0.3286, 0.4718, 0.6431], ["O", 0.2587, 0.6127, 0.725], ["O", 0.9608, 0.2032, 0.588], ["O", 0.9356, 0.9681, 0.228], ["B", 0.675, 0.0876, 0.2645], ["H", 0.0025, 0.2245, 0.3454], ["H", 0.8819, 0.7815, 0.2369], ["H", 0.0523, 0.1538, 0.3038], ["H", 0.6545, 0.4495, 0.2156], ["H", 0.8088, 0.9893, 0.8908], ["H", 0.8333, 0.5727, 0.8877], ["H", 0.3582, 0.6823, 0.8407], ["H", 0.8534, 0.3796, 0.892]]}, "structure_after_r2scan": {"lattice_angstrom": [[10.97, 0.0, 0.0], [-5.485, 9.5, 0.0], [0.0, 0.0, 25.293]], "sites_fractional": [["W", 0.0867, 0.63, 0.0577], ["S", 0.753, 0.2974, 0.9958], ["S", 0.7537, 0.2965, 0.1195], ["W", 0.2536, 0.9635, 0.0572], ["S", 0.9183, 0.6282, 0.997], ["S", 0.9203, 0.6302, 0.1202], ["W", 0.0872, 0.13, 0.0572], ["S", 0.7546, 0.7973, 0.995], ["S", 0.7527, 0.7967, 0.1191], ["W", 0.2536, 0.4635, 0.0571], ["S", 0.9206, 0.131, 0.9954], ["S", 0.9208, 0.1308, 0.1189], ["W", 0.4202, 0.7968, 0.0568], ["S", 0.087, 0.4643, 0.9953], ["S", 0.0873, 0.4634, 0.1195], ["W", 0.4199, 0.2967, 0.0572], ["S", 0.0865, 0.9628, 0.9952], ["S", 0.0878, 0.9638, 0.1194], ["W", 0.5868, 0.6306, 0.0568], ["S", 0.2535, 0.2967, 0.995], ["S", 0.2535, 0.2968, 0.1193], ["W", 0.7537, 0.9638, 0.0571], ["S", 0.4199, 0.63, 0.9947], ["S", 0.4203, 0.6306, 0.119], ["W", 0.5869, 0.1302, 0.0573], ["S", 0.2528, 0.7963, 0.9952], ["S", 0.2543, 0.7973, 0.1193], ["W", 0.7529, 0.4631, 0.0581], ["S", 0.4203, 0.1301, 0.9951], ["S", 0.4203, 0.1303, 0.1194], ["W", 0.9204, 0.7968, 0.0577], ["S", 0.5872, 0.4633, 0.9953], ["S", 0.5856, 0.4643, 0.119], ["W", 0.9204, 0.2975, 0.0573], ["S", 0.5873, 0.9641, 0.9948], ["S", 0.5862, 0.963, 0.1189], ["O", 0.0005, 0.6232, 0.6397], ["Ti", 0.6549, 0.3794, 0.8297], ["O", 0.2007, 0.9544, 0.7051], ["O", 0.8239, 0.5453, 0.3558], ["B", 0.3118, 0.7402, 0.4608], ["O", 0.9902, 0.1001, 0.5224], ["Ti", 0.9271, 0.2254, 0.8361], ["Ti", 0.5327, 0.573, 0.411], ["N", 0.6059, 0.392, 0.246], ["O", 0.5724, 0.4692, 0.7974], ["O", 0.7374, 0.2591, 0.3872], ["O", 0.4765, 0.0634, 0.5204], ["O", 0.0506, 0.1652, 0.8009], ["O", 0.7105, 0.2733, 0.5866], ["Ti", 0.8661, 0.2458, 0.4369], ["Ti", 0.9209, 0.4107, 0.6195], ["B", 0.6832, 0.8952, 0.6228], ["O", 0.7377, 0.6092, 0.628], ["Ti", 0.4382, 0.0086, 0.8327], ["N", 0.807, 0.3904, 0.4737], ["O", 0.7244, 0.8689, 0.5099], ["O", 0.8953, 0.0456, 0.8684], ["O", 0.9527, 0.4962, 0.5542], ["O", 0.595, 0.5879, 0.3291], ["O", 0.5575, 0.9351, 0.8359], ["Ti", 0.1587, 0.1041, 0.5247], ["B", 0.6215, 0.5341, 0.7498], ["O", 0.2515, 0.8057, 0.4357], ["O", 0.9402, 0.8991, 0.4458], ["O", 0.546, 0.2268, 0.3101], ["Ti", 0.7934, 0.6763, 0.3215], ["O", 0.097, 0.687, 0.7674], ["Ti", 0.4136, 0.9021, 0.5766], ["N", 0.7449, 0.1281, 0.4982], ["Ti", 0.8319, 0.0865, 0.553], ["O", 0.7745, 0.4039, 0.6706], ["Ti", 0.3841, 0.0038, 0.689], ["O", 0.8081, 0.0473, 0.4132], ["O", 0.9045, 0.3204, 0.8882], ["Ti", 0.3116, 0.2386, 0.3955], ["Ti", 0.4352, 0.3884, 0.5351], ["O", 0.9252, 0.7431, 0.5395], ["O", 0.0136, 0.722, 0.8943], ["O", 0.7615, 0.3727, 0.7782], ["O", 0.6323, 0.9647, 0.5935], ["Ti", 0.6327, 0.9178, 0.4554], ["Ti", 0.5618, 0.5884, 0.6336], ["O", 0.3843, 0.9708, 0.7645], ["B", 0.6139, 0.2731, 0.2609], ["O", 0.0103, 0.3766, 0.4885], ["Ti", 0.8174, 0.7706, 0.4893], ["O", 0.7476, 0.0382, 0.233], ["O", 0.5169, 0.3754, 0.6111], ["O", 0.2619, 0.2628, 0.473], ["O", 0.1374, 0.0994, 0.3862], ["O", 0.2774, 0.6328, 0.8401], ["O", 0.2706, 0.2449, 0.5725], ["Ti", 0.1664, 0.8738, 0.7735], ["O", 0.7167, 0.8757, 0.794], ["O", 0.5313, 0.5858, 0.5625], ["O", 0.3354, 0.2801, 0.3205], ["O", 0.9768, 0.1463, 0.3196], ["N", 0.7699, 0.1211, 0.7898], ["O", 0.7725, 0.4746, 0.8838], ["O", 0.4026, 0.1195, 0.4026], ["N", 0.7203, 0.6156, 0.4424], ["O", 0.9277, 0.2831, 0.6939], ["O", 0.2476, 0.4433, 0.5383], ["O", 0.3744, 0.7056, 0.5856], ["Ti", 0.767, 0.243, 0.7336], ["Ti", 0.1957, 0.4044, 0.453], ["O", 0.5271, 0.1944, 0.8459], ["O", 0.5319, 0.9928, 0.4183], ["O", 0.249, 0.3378, 0.7439], ["Ti", 0.5725, 0.1189, 0.3645], ["O", 0.1366, 0.2108, 0.6599], ["Ti", 0.9439, 0.0028, 0.3879], ["Ti", 0.5161, 0.3919, 0.3131], ["Ti", 0.9133, 0.9721, 0.7933], ["O", 0.542, 0.3868, 0.3921], ["Ti", 0.7313, 0.4626, 0.4174], ["O", 0.5788, 0.7592, 0.4157], ["B", 0.9312, 0.4327, 0.5065], ["N", 0.2699, 0.5966, 0.4597], ["N", 0.438, 0.8231, 0.497], ["O", 0.5281, 0.503, 0.708], ["O", 0.2239, 0.8315, 0.5689], ["Ti", 0.3616, 0.989, 0.4579], ["Ti", 0.0484, 0.7863, 0.5924], ["O", 0.3631, 0.8397, 0.66], ["O", 0.4468, 0.0765, 0.618], ["O", 0.6743, 0.2024, 0.2382], ["O", 0.124, 0.4877, 0.6316], ["Ti", 0.6485, 0.2357, 0.5197], ["Ti", 0.3446, 0.333, 0.689], ["Ti", 0.574, 0.2631, 0.6422], ["O", 0.9575, 0.8148, 0.6626], ["Ti", 0.1696, 0.3511, 0.6007], ["N", 0.2442, 0.9119, 0.851], ["Ti", 0.1704, 0.5708, 0.7816], ["O", 0.4609, 0.5221, 0.4783], ["O", 0.8322, 0.9633, 0.6189], ["Ti", 0.9991, 0.9912, 0.6523], ["Ti", 0.403, 0.6376, 0.5205], ["Ti", 0.2972, 0.6294, 0.6537], ["O", 0.9492, 0.0338, 0.7204], ["O", 0.6044, 0.1374, 0.6993], ["O", 0.7622, 0.621, 0.7407], ["O", 0.0087, 0.8808, 0.7935], ["O", 0.3277, 0.4276, 0.3959], ["O", 0.2179, 0.0044, 0.4877], ["O", 0.0418, 0.2971, 0.4059], ["O", 0.8677, 0.8552, 0.3436], ["O", 0.6074, 0.7722, 0.6497], ["B", 0.1277, 0.8149, 0.8769], ["Ti", 0.0556, 0.2385, 0.7312], ["B", 0.6757, 0.972, 0.806], ["O", 0.8423, 0.6922, 0.2536], ["O", 0.0363, 0.3771, 0.7856], ["O", 0.6211, 0.0373, 0.3097], ["B", 0.8406, 0.9996, 0.2329], ["O", 0.4236, 0.2165, 0.6943], ["O", 0.5413, 0.3289, 0.5051], ["Ti", 0.8458, 0.6106, 0.6785], ["O", 0.0969, 0.9845, 0.5919], ["N", 0.3438, 0.4793, 0.6418], ["O", 0.2835, 0.6116, 0.7269], ["O", 0.9523, 0.2612, 0.5904], ["O", 0.9289, 0.9625, 0.2286], ["B", 0.678, 0.0927, 0.2625], ["H", 0.0179, 0.2321, 0.3418], ["H", 0.8841, 0.7881, 0.2387], ["H", 0.0542, 0.1514, 0.2994], ["H", 0.662, 0.4613, 0.2173], ["H", 0.8209, 0.9926, 0.8936], ["H", 0.8545, 0.5711, 0.8862], ["H", 0.3791, 0.685, 0.842], ["H", 0.8629, 0.3807, 0.894]]}, "definitions": "The barrier for holes is the channel's valence edge less the insulator's, and that for electrons is the insulator's conduction edge less the channel's. By our own rule, the glass's valence edge passes over one filled level for every 20 anions, which in oxides usually puts it 0.2 to 0.7 eV under the highest, and with nitrogen can put it further. Its conduction edge passes over up to as many empty levels that are spread over fewer than ten atoms.", "run_times": ["r²SCAN and HSE06 on the channel in our DFT code, 2 runs (3 to 12 atoms): 22 to 28 s each on 16 vCPUs (AMD EPYC, Intel Xeon).", "melt, quench and vibrations of the glass with PET-MAD, 6 runs (112 atoms): 1,031 to 2,638 s each on 4 vCPUs (AMD EPYC, Intel Xeon).", "r²SCAN relaxation of the glass in our DFT code, 6 runs (112 atoms): 287 to 1,018 s each on 16 vCPUs (AMD EPYC, Intel Xeon).", "levels of the glass in our DFT code, once with HSE06 and twice with dielectric-dependent PBE0, 6 runs (112 atoms): 287 to 1,979 s each on 16 vCPUs (AMD EPYC, Intel Xeon).", "melt and quench of the film with PET-MAD, 16 runs (138 atoms): 1,077 to 2,976 s each on 4 vCPUs (AMD EPYC, Intel Xeon).", "relaxation of the sheet on the film with PET-MAD and D3, 16 runs (174 atoms): 330 to 951 s each on 4 vCPUs (AMD EPYC, Intel Xeon).", "r²SCAN+rVV10 relaxation of the stack in our DFT code, 16 runs (174 atoms): 72 to 234 s each on 16 vCPUs (AMD EPYC, Intel Xeon)."]}